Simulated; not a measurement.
{"material": "In(101) on Si₂N₂O(010) (sinoite structure)", "family": "metal films on covalent crystals", "design": {"metal": "In(101)", "substrate": "Si2N2O(010)"}, "interface": "In(101) on Si₂N₂O(010) (sinoite structure)", "metal_structure": "body-centred tetragonal", "model": "A clean film on a clean face, at 0 K. It is strained to a common cell with at least six of its atoms to a layer, and never to a smaller one or a multiple of that, even where the two lattices match, so it usually meets the face at many different sites. The work of adhesion is the work to part them, or twice the metal's surface energy if that is less. The contact angle follows from it by the Young–Dupré equation.", "method": "r²SCAN+rVV10 with PAW at 450 eV, in the DFT code. The learned potential PET-MAD searched for the face's reconstruction and the film's placing, and DFT relaxed the lowest that it found, with the ceramic's lower half held and the film's outer layers rigid. There is no dipole correction. Each material's crystal and surface energy, and an insulator's band edges, were calculated once beforehand, and aren't among this design's timed runs.", "check_against_measurements": {"summary": "This method failed its check. The work of adhesion was compared with published wetting, mostly read at second hand. Nearly all is of liquid drops, whose works were divided by 0.78, the median ratio of the liquids' measured tensions to the calculated surface energies. On 27 pairs, changes were 0.65 J/m² off, where 0.45 was allowed and predicting none gives 0.61, and the values were 0.7 J/m² too high on average, perhaps because the measured faces were oxidised. Changes of metal on one crystal were 0.44 off, against 0.70, and changes of crystal 0.92, against 0.36. The angle was not scored, and the height and the barrier are unchecked. Only six of the listed crystals were compared, and no film of Sb, Bi or a compound.", "properties": {}}, "caution": "Some of these results are doubtful; see the notes after them.", "work_of_adhesion_J_per_m2": 1.03, "work_to_part_J_per_m2": 1.04, "work_to_part_before_sides_relax_J_per_m2": 2.02, "work_to_part_by_PET_MAD_J_per_m2": 0.77, "contact_angle_degrees": 0, "metal_surface_energy_J_per_m2": 0.52, "ceramic_surface_energy_mean_of_both_faces_J_per_m2": 2.42, "first_layer_above_highest_ceramic_atom_angstrom": 2.28, "first_layer_to_nearest_ceramic_atom": {"In–N": {"least_angstrom": 2.13, "mean_angstrom": 3.01}, "In–Si": {"least_angstrom": 2.67, "mean_angstrom": 3.28}, "In–O": {"least_angstrom": 3.32, "mean_angstrom": 3.68}}, "in_the_top_angstrom_of_a_cell_of_the_bare_face": "2 N, 2 O and 2 Si", "area_angstrom2": 85.9, "film_principal_strains": [0.0045, 0.0005], "angle_as_laid_between_film_shortest_in_plane_bond_and_face_shortest_repeat_degrees": 0.0, "k_mesh": [3, 3, 1], "electron_barrier_with_HSE06_edges_eV": 4.26, "ceramic_HSE06_gap_on_its_mesh_eV": 6.68, "barrier_range_over_the_middle_atoms_eV": 0.25, "barrier_definition": "The bulk's HSE06 conduction edge, lined up on the electrostatic potential at the slab's middle atoms, less the slab's r²SCAN+rVV10 Fermi level. The range is the span of those atoms' line-ups. That span is between single sites of a thin, relaxed slab, and isn't the mean's error. In 173 test designs the innermost atoms alone moved the mean by at most about 0.25 eV.", "bulk_HSE06_and_r2SCAN_edges_seconds_on_16_CPUs": 11, "crystals": ["Si₂N₂O is indexed in Cmc21, with a = 8.867 Å, b = 5.481 Å, c = 4.845 Å, as DFT relaxed it. It started from the Crystallography Open Database's entry 2000185, which PET-MAD relaxed first."], "structure_relaxed_by_PET_MAD": {"cell_angstrom": [[0.0, -9.69, 0.0], [8.867, -4.845, 0.0], [0.0, 0.0, 28.502]], "elements": ["N", "N", "N", "N", "Si", "Si", "Si", "Si", "O", "O", "O", "O", "Si", "Si", "Si", "Si", "N", "N", "N", "N", "N", "N", "N", "N", "Si", "Si", "Si", "Si", "O", "O", "O", "O", "Si", "Si", "Si", "Si", "N", "N", "N", "N", "N", "N", "N", "N", "Si", "Si", "Si", "Si", "O", "O", "O", "O", "Si", "Si", "Si", "Si", "N", "N", "N", "N", "In", "In", "In", "In", "In", "In", "In", "In", "In", "In", "In", "In", "In", "In", "In", "In", "In", "In", "In", "In", "In", "In", "In", "In", "In", "In", "In", "In", "In", "In", "In", "In", "In", "In", "In", "In"], "positions_angstrom": [[2.544, -5.568, 5.5], [2.544, -10.413, 5.5], [6.322, -5.568, 5.5], [6.322, -10.413, 5.5], [2.965, -7.06, 5.893], [2.965, -2.215, 5.893], [5.901, -7.06, 5.892], [5.901, -11.905, 5.892], [4.433, -7.669, 5.568], [4.433, -2.824, 5.568], [8.867, -4.967, 6.425], [8.867, -9.812, 6.425], [1.602, -9.708, 6.689], [1.602, -4.863, 6.689], [7.265, -9.708, 6.689], [7.265, -4.863, 6.689], [2.018, -8.028, 6.904], [2.018, -3.183, 6.904], [6.849, -8.028, 6.904], [6.849, -12.873, 6.904], [6.95, -5.59, 8.267], [6.95, -10.435, 8.267], [1.917, -5.59, 8.267], [1.917, -10.435, 8.267], [7.304, -7.266, 8.415], [7.304, -12.11, 8.415], [1.562, -7.265, 8.415], [1.562, -2.42, 8.415], [0.0, -2.687, 8.77], [0.0, -7.532, 8.77], [4.438, -5.142, 9.179], [4.433, -9.907, 9.082], [5.994, -9.676, 9.48], [6.007, -4.861, 9.517], [2.873, -9.675, 9.478], [2.865, -4.869, 9.515], [6.363, -8.003, 9.648], [6.34, -12.867, 9.619], [2.502, -8.004, 9.654], [2.527, -3.187, 9.609], [2.523, -5.593, 11.064], [2.545, -10.451, 10.982], [6.361, -5.588, 11.071], [6.304, -10.435, 10.999], [2.859, -7.279, 11.206], [2.854, -2.446, 11.132], [6.023, -7.276, 11.195], [5.989, -12.12, 11.142], [4.444, -7.502, 11.505], [4.423, -2.696, 11.478], [8.868, -5.083, 11.771], [8.862, -9.901, 11.663], [1.561, -9.669, 12.152], [1.511, -4.761, 12.199], [7.329, -9.663, 12.155], [7.341, -4.748, 12.226], [1.973, -8.062, 12.423], [1.902, -3.133, 12.34], [6.939, -8.044, 12.399], [6.927, -12.818, 12.359], [4.48, -15.6, 15.195], [4.428, -12.65, 15.09], [1.296, -15.22, 14.759], [4.964, -19.386, 15.327], [1.774, -11.554, 14.097], [7.002, -17.028, 14.422], [2.469, -17.973, 14.553], [7.893, -14.246, 15.043], [7.293, -21.2, 14.1], [3.584, -17.452, 17.699], [3.231, -14.185, 17.711], [0.481, -15.818, 17.58], [3.302, -11.056, 17.721], [0.518, -12.505, 16.574], [6.812, -18.651, 17.596], [0.679, -9.344, 17.529], [6.493, -15.516, 17.715], [6.454, -12.273, 17.583], [5.226, -17.42, 20.302], [5.226, -14.19, 20.302], [2.271, -15.804, 20.302], [5.226, -10.96, 20.302], [2.271, -12.575, 20.302], [8.182, -19.034, 20.302], [2.271, -9.345, 20.302], [8.182, -15.804, 20.302], [8.182, -12.575, 20.302], [4.05, -15.804, 23.002], [4.05, -12.574, 23.002], [1.094, -14.19, 23.002], [4.05, -19.034, 23.002], [1.094, -10.96, 23.002], [7.005, -17.42, 23.002], [1.094, -17.42, 23.002], [7.005, -14.19, 23.002], [7.005, -20.65, 23.002]]}, "structure_relaxed_by_DFT": {"cell_angstrom": [[0.0, -9.69, 0.0], [8.867, -4.845, 0.0], [0.0, 0.0, 28.502]], "elements": ["N", "N", "N", "N", "Si", "Si", "Si", "Si", "O", "O", "O", "O", "Si", "Si", "Si", "Si", "N", "N", "N", "N", "N", "N", "N", "N", "Si", "Si", "Si", "Si", "O", "O", "O", "O", "Si", "Si", "Si", "Si", "N", "N", "N", "N", "N", "N", "N", "N", "Si", "Si", "Si", "Si", "O", "O", "O", "O", "Si", "Si", "Si", "Si", "N", "N", "N", "N", "In", "In", "In", "In", "In", "In", "In", "In", "In", "In", "In", "In", "In", "In", "In", "In", "In", "In", "In", "In", "In", "In", "In", "In", "In", "In", "In", "In", "In", "In", "In", "In", "In", "In", "In", "In"], "positions_angstrom": [[2.544, -5.568, 5.5], [2.544, -10.413, 5.5], [6.322, -5.568, 5.5], [6.322, -10.413, 5.5], [2.965, -7.06, 5.893], [2.965, -2.215, 5.893], [5.901, -7.06, 5.892], [5.901, -11.905, 5.892], [4.433, -7.669, 5.568], [4.433, -2.824, 5.568], [8.867, -4.967, 6.425], [8.867, -9.812, 6.425], [1.602, -9.708, 6.689], [1.602, -4.863, 6.689], [7.265, -9.708, 6.689], [7.265, -4.863, 6.689], [2.018, -8.028, 6.904], [2.018, -3.183, 6.904], [6.849, -8.028, 6.904], [6.849, -12.873, 6.904], [6.95, -5.59, 8.267], [6.95, -10.435, 8.267], [1.917, -5.59, 8.267], [1.917, -10.435, 8.267], [7.304, -7.266, 8.415], [7.304, -12.11, 8.415], [1.562, -7.265, 8.415], [1.562, -2.42, 8.415], [0.0, -2.687, 8.77], [0.0, -7.532, 8.77], [4.435, -5.152, 9.158], [4.431, -9.918, 9.068], [5.988, -9.676, 9.472], [5.999, -4.86, 9.506], [2.874, -9.676, 9.472], [2.867, -4.87, 9.508], [6.354, -8.002, 9.643], [6.332, -12.866, 9.614], [2.503, -8.005, 9.654], [2.532, -3.187, 9.605], [2.526, -5.594, 11.059], [2.547, -10.451, 10.978], [6.345, -5.585, 11.062], [6.291, -10.432, 10.996], [2.859, -7.28, 11.205], [2.858, -2.444, 11.124], [6.013, -7.274, 11.187], [5.98, -12.116, 11.134], [4.44, -7.517, 11.515], [4.421, -2.705, 11.49], [8.86, -5.061, 11.737], [8.857, -9.877, 11.626], [1.552, -9.67, 12.143], [1.502, -4.76, 12.185], [7.327, -9.659, 12.142], [7.336, -4.737, 12.202], [1.971, -8.063, 12.428], [1.9, -3.131, 12.332], [6.937, -8.037, 12.394], [6.927, -12.806, 12.354], [4.473, -15.604, 15.104], [4.414, -12.63, 15.006], [1.306, -15.165, 14.761], [4.966, -19.309, 15.322], [1.725, -11.555, 14.072], [7.05, -17.026, 14.404], [2.401, -17.94, 14.572], [7.844, -14.214, 15.053], [7.319, -21.187, 14.082], [3.622, -17.521, 17.682], [3.316, -14.277, 17.695], [0.496, -15.911, 17.569], [3.24, -11.141, 17.677], [0.566, -12.567, 16.565], [6.856, -18.576, 17.6], [0.659, -9.379, 17.548], [6.459, -15.438, 17.69], [6.403, -12.145, 17.524], [5.249, -17.416, 20.298], [5.249, -14.186, 20.298], [2.294, -15.801, 20.298], [5.249, -10.956, 20.298], [2.294, -12.571, 20.298], [8.205, -19.031, 20.298], [2.294, -9.341, 20.298], [8.205, -15.801, 20.298], [8.205, -12.571, 20.298], [4.073, -15.801, 22.997], [4.073, -12.571, 22.997], [1.117, -14.186, 22.997], [4.073, -19.031, 22.997], [1.117, -10.956, 22.997], [7.028, -17.416, 22.997], [1.117, -17.416, 22.997], [7.028, -14.186, 22.997], [7.028, -20.646, 22.997]]}, "work_of_adhesion_is_capped": "The calculated work to part is larger than the metal's own work of cohesion, so the work of adhesion is the latter. The work to part is the interface's, and a margin of under about 0.1 J/m² doesn't settle which would break first.", "notes_on_the_results": {"warnings": ["The first layer's atoms have moved sideways against one another by 0.6 Å in rms, so that layer has turned or rearranged under the rest of the film, and the results are for that structure. In PET-MAD this placing takes 0.77 J/m² to part, against a median of 0.86 for all 16."]}, "run_times": ["search of a film's placings with PET-MAD (96 atoms): 144 s on 16 vCPUs (AMD EPYC).", "r²SCAN+rVV10 relaxation of a slab, 5 runs (36 to 96 atoms): 38 to 383 s each on 16 vCPUs (AMD EPYC, Intel Xeon).", "r²SCAN+rVV10 levels of a slab (96 atoms): 56 s on 16 vCPUs (Intel Xeon)."]}